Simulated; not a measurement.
{"formula": "Ba5B4O10F2", "space_group": "C2/c", "property": "Bader charges", "method": {"name": "r²SCAN, with Bader's analysis of the density", "program": "our DFT code", "known_error": "In our tests on over 100 crystals, our DFT code's and VASP's mean charges of an element differed by 0.01 e in the median, and by about 0.3 e at most, in perchlorates, where our DFT code's match a calculation with all the electrons."}, "notes": ["Sites are numbered by element in the order of the structure's list, and are given only where an element's atoms differ by 0.05 e or more.", "A Bader charge is not an oxidation state: in a salt it's usually smaller, and in an alloy it also counts how the atoms share the space.", "Our own script averages the atoms' charges, and gives any maximum of the density on a bond between two like atoms of a non-metal or metalloid to those atoms.", "The remaining notes are on the crystal's structure and ground state.", "The gap in r²SCAN is typically 20 to 30% too narrow, by our tests."], "structure": {"cell": {"a": 20.719, "b": 7.129, "c": 8.594, "beta": 95.05}, "sites": [["Ba", "4e", 0, 0.0537, 0.25], ["Ba", "8f", 0.0851, 0.3838, 0.607], ["Ba", "8f", 0.1998, 0.1127, 0.3065], ["B", "8f", 0.0943, 0.1828, 0.994], ["B", "8f", 0.1882, 0.3685, 0.9155], ["O", "8f", 0.0417, 0.2681, 0.9186], ["O", "8f", 0.0958, -0.0008, 0.54], ["O", "8f", 0.1503, 0.2983, 0.0346], ["O", "8f", 0.187, 0.2637, 0.7833], ["O", "8f", 0.2204, 0.469, 0.4414], ["F", "8f", 0.0805, 0.3235, 0.3033]], "relaxed_in": "r²SCAN", "starting_structure": "a measured one from the Crystallography Open Database"}, "values": {"mean_charges_e": {"Ba": 1.65, "B": 2.39, "O": -1.61, "F": -0.85}, "charges_of_unlike_sites_e": {"O1": -1.6, "O2": -1.61, "O3": -1.65, "O4": -1.59, "O5": -1.6}, "mean_basin_volumes_Å3": {"Ba": 23.9, "B": 1.6, "O": 16.0, "F": 14.9}}, "ground_state": {"method": "r²SCAN", "program": "our DFT code", "energy_above_hull_meV_per_atom": 0, "magnetic_order": "none"}, "run_times": {"this_property": ["Our DFT code, r²SCAN single point with Bader charges (42 atoms, 72 k-points): 26 s on 16 vCPUs (AMD EPYC)."]}}